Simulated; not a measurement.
{"formula": "Hg3VO2F6", "space_group": "C2/m", "property": "Bader charges", "method": {"name": "r²SCAN+U+rVV10 (U = 1 eV on V), with Bader's analysis of the density", "program": "our DFT code", "known_error": "In our tests on over 100 crystals, our DFT code's and VASP's mean charges of an element differed by 0.01 e in the median, and by about 0.3 e at most, in perchlorates, where our DFT code's match a calculation with all the electrons."}, "notes": ["A Bader charge is not an oxidation state: in a salt it's usually smaller, and in an alloy it also counts how the atoms share the space.", "Our own script averages the atoms' charges, and gives any maximum of the density on a bond between two like atoms of a non-metal or metalloid to those atoms.", "The values leave out spin–orbit coupling.", "The remaining notes are on the crystal's structure and ground state.", "In our tests on five chlorides and bromides, the gap in r²SCAN with a U was up to 1.5 eV too narrow. We have tested no fluoride, whose gap may be several eV too narrow.", "r²SCAN+U+rVV10 can choose the wrong magnetic order, or give one to a crystal that really has none.", "A U can give moments to a compound with one d electron that really has none, as it does the metal SrVO₃, and VO₂, whose ions really pair."], "caution": "The crystal's structure or ground state is in some doubt; see the notes after the results.", "structure": {"cell": {"a": 12.231, "b": 6.838, "c": 4.522, "beta": 106.14}, "sites": [["Hg", "2a", 0, 0, 0], ["Hg", "4e", 0.25, 0.25, 0], ["V", "2d", 0, 0.5, 0.5], ["O", "4i", 0.1696, 0, 0.0695], ["F", "4i", 0.4099, 0, 0.0948], ["F", "8j", 0.0926, 0.3023, 0.4285]], "relaxed_in": "r²SCAN+U+rVV10 (U = 1 eV on V)", "starting_structure": "a calculated one from the Alexandria database"}, "values": {"mean_charges_e": {"Hg": 1.18, "V": 2.44, "O": -0.91, "F": -0.69}, "mean_basin_volumes_Å3": {"Hg": 21.8, "V": 6.4, "O": 13.9, "F": 13.6}}, "ground_state": {"method": "r²SCAN+U+rVV10", "program": "our DFT code", "energy_above_hull_meV_per_atom": 25, "magnetic_order": "ferromagnetic", "kind_of_order_is_decided_in_this_method": false}, "notes_on_the_results": {"notes": ["The remaining notes are on the crystal's structure and ground state.", "The crystal lies 25 meV per atom above another structure of this formula, one from our own calculations in space group R-3m.", "The magnetic order is undecided, since the lowest states are too close to rank with confidence."]}, "run_times": {"this_property": ["Our DFT code, r²SCAN+U+rVV10 single point with Bader charges (12 atoms, 216 k-points, spin-polarised): 39 s on 16 vCPUs (Intel Xeon)."]}}